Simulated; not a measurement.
{"formula": "Cr3Mn3B8", "space_group": "Pmm2", "property": "plasma frequency and Fermi velocity", "method": {"name": "r²SCAN", "program": "The DFT code and BoltzTraP2 26.3.1", "known_error": "In our tests on 28 metals, its plasma frequencies missed the measured ones by 13% in the median and were mostly too high, most of all in the magnets Fe and FeSn, at 1.7 and 2.6 times the measured."}, "notes": ["BoltzTraP2 interpolated the bands from 795 irreducible k-points. The sums over the Fermi surface are at 300 K, without spin–orbit coupling. The plasma frequency is Drude's, unscreened. All electrons are taken to have one mean free path λ, which isn't calculated. Correlations that make electrons heavier are left out.", "These are the figures of the magnetic order that is given, and can change much with that order.", "The remaining notes are on the crystal's structure and ground state.", "r²SCAN puts the magnetic metals Cr, Fe and Co too low in energy beside many of their compounds, so one that has been made can seem unstable, most of all where that element is among its competing phases.", "r²SCAN can give a metal moments that are too large, or that the real one lacks, and can choose the wrong order."], "structure": {"cell": {"a": 2.963, "b": 2.953, "c": 12.902}, "sites": [["Cr", "1a", 0, 0, 0], ["Cr", "1a", 0, 0, 0.3716], ["Cr", "1d", 0.5, 0.5, 0.5], ["Mn", "1b", 0, 0.5, 0.1838], ["Mn", "1c", 0.5, 0, 0.6842], ["Mn", "1d", 0.5, 0.5, 0.8721], ["B", "1a", 0, 0, 0.5437], ["B", "1a", 0, 0, 0.8267], ["B", "1b", 0, 0.5, 0.6193], ["B", "1b", 0, 0.5, 0.752], ["B", "1c", 0.5, 0, 0.1182], ["B", "1c", 0.5, 0, 0.251], ["B", "1d", 0.5, 0.5, 0.0435], ["B", "1d", 0.5, 0.5, 0.3261]], "relaxed_in": "r²SCAN", "starting_structure": "a calculated one from the Materials Project"}, "values": {"plasma_frequency_eV": 3.46, "rms_fermi_velocity_1e5_m_per_s": 3.03, "resistivity_times_mean_free_path_1e-16_ohm_m2": 13.5, "lowest_plasma_frequency_eV": 2.77, "highest_plasma_frequency_eV": 4.04, "resistivity_times_mean_free_path_along_best_axis_1e-16_ohm_m2": 9.61, "resistivity_times_mean_free_path_along_worst_axis_1e-16_ohm_m2": 23.1, "spin_polarisation_of_current_percent": -16}, "ground_state": {"method": "r²SCAN", "program": "dft", "energy_above_hull_meV_per_atom": 71, "magnetic_order": "ferromagnetic"}, "notes_on_the_results": {"notes": ["The plasma frequency is 4.04 eV along a, 3.45 along b and 2.77 along c, with a root mean square of 3.46.", "The resistivity times λ is 9.61 × 10⁻¹⁶ Ω m² along a, 13.4 along b and 23.1 along c, with a harmonic mean of 13.5.", "The mean plasma frequency is 2.23 eV for the majority spin and 2.64 eV for the minority spin, which add in squares. In these sums the two spins have 0.22 and 0.18 states per eV and atom, with root-mean-square velocities of 2.65 and 3.43 × 10⁵ m/s. With one relaxation time, the current's spin polarisation is 16%, in favour of the minority spin."]}, "run_times": {"this_property": ["r²SCAN single point with band energies, 6 runs (14 atoms, 784 k-points, spin-polarised): from 37 s (bands at 126 k-points) to 60 s (bands at 320 k-points) on 16 vCPUs (AMD EPYC), summing to 5.2 min.", "BoltzTraP2, band interpolation and Boltzmann transport, 3 runs (14 atoms, 17 bands): from 8 s (126 irreducible k-points) to 13 s (795 irreducible k-points) on 4 vCPUs (AMD EPYC), summing to 29 s.", "Together these used 85 vCPU-minutes."]}}